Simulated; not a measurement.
{"material": "Pm-3m RuAl(111) on P6₂22 TaGe₂(0001)", "family": "joints between two conductors", "design": {"substrate": "TaGe2", "film": "RuAl", "fit": 1}, "method": "One abrupt interface between two stoichiometric slabs in vacuum, at 0 K, with the film strained to the substrate. Each crystal was relaxed beforehand in r²SCAN+rVV10 in VASP. The learned potential PET-MAD ranked its faces and endings, and with D3 chose the arrangement, and but for a ferromagnet set the film's thinning and inner displacements and each slab's far face, which DFT holds as they are. r²SCAN+rVV10 in our DFT code (PAW, 480 eV, dipole correction) relaxed up to 6 Å on each side of the interface, and the same atoms of each slab alone, for up to three pairs of endings. The values are those of the pair with the highest work of separation less what its two cuts cost in the potential.", "check_against_measurements": {"summary": "The works were compared with published values for 30 pairs. The 6 pairs of solid elements, whose values rest on estimated surface energies, were 0.27 J/m² off (root mean square), but the 24 of a metal on a carbide, nitride or boride, mostly measured as liquid drops and then raised by 28% (the median by which the solid metals' calculated surface energies exceed their liquids' measured surface tensions), were 1.3 J/m² too high on average, and their differences hardly beat predicting none (1.15 against 1.26 J/m²). The work functions of 41 faces, nearly all of elements, were 0.31 eV off, and 0.11 eV too low on average. Works between other compounds, and the distance, are unchecked. About a fifth of the library was added after this comparison: most of its magnets, ordered alloys and semimetals, every crystal of over 24 atoms, and those with Pr, Nd or a noble gas.", "properties": {"work of separation": {"bar": "missed, with an error in a change of 1.18 J/m², against a bar of 0.45 and 1.44 for predicting no change", "least_change_taken_as_resolved": "1.45 J/m²"}, "contact potential": {"bar": "missed, with an error in a change of 0.41 eV, against a bar of 0.30 and 0.82 for predicting no change", "least_change_taken_as_resolved": "0.45 eV"}}}, "warnings": ["Nothing tests whether the two crystals would react, or whether this interface could be grown. Other faces, endings or oxygen contents can give very different values."], "caution": "Some of these results are doubtful; see the notes after them.", "substrate": {"formula": "TaGe2", "space_group": "P6_222", "lattice_lengths_A": [4.948, 4.948, 6.731], "face": "(0001)", "cells_in_the_ending": 1, "outer_planes_before_relaxing": "TaGe₂, TaGe₂ at 2.2 Å", "bare_work_function_eV": 4.56}, "film": {"formula": "RuAl", "space_group": "Pm-3m", "lattice_lengths_A": [2.979, 2.979, 2.979], "face": "(111)", "cells_in_the_ending": 1, "outer_planes_before_relaxing": "Ru, Al at 0.9 Å, Ru at 1.7 Å, Al at 2.6 Å", "bare_work_function_eV": 4.66}, "fit": "4 cells of RuAl(111) on 3 of TaGe₂(0001), with [1-10] along [1-100], in 63.6 Å² and 110 atoms; the film is strained by +1.7% and +1.7% in the plane and −0.8% along its normal", "values": {"work_of_separation_J_per_m2": 4.54, "shortest_distance_across_A": 2.37, "contact_potential_eV": 0.11}, "standard_errors": {}, "definitions": {"work_of_separation_J_per_m2": "The energy to part the interface into two relaxed slabs, with the film still strained.", "shortest_distance_across_A": "The shortest distance between an atom of the substrate and one of the film.", "contact_potential_eV": "The film's work function less the substrate's, on the bare faces that join."}, "search": ["the learned potential PET-MAD, with D3's dispersion, relaxed 32 placings of 2 pairs of endings, and has a work of separation of 4.70 J/m² for this one", "TaGe₂ ends, before relaxing and in one cell of its face, in TaGe₂, TaGe₂ at 2.2 Å", "RuAl ends, before relaxing and in one cell of its face, in Ru, Al at 0.9 Å, Ru at 1.7 Å, Al at 2.6 Å"], "other_endings": ["in the same DFT with RuAl ending in Al, Ru at 0.9 Å, Al at 1.7 Å, Ru at 2.6 Å, which ranks 1.14 J/m² behind: contact potential +0.08 eV and work of separation 3.42 J/m²"], "bonding": "shortest distance across 2.37 Å (Ru–Ge, the film's atom first); contacts within 1.17 times their covalent radii and 0.7 Å of both atoms' shortest: Ru–Ge 15.7 per nm² at 2.37–3.02 Å, Ru–Ta 11.0 per nm² at 2.42–3.08 Å, Al–Ge 1.6 per nm² at 2.81 Å, Al–Ta 6.3 per nm² at 2.86–3.11 Å", "structure": {"cell_A": [[0.0, 8.57, 0.0], [-7.422, -4.285, 0.0], [0.0, 0.0, 38.4]], "symbols": "Ta Ge Ge Ta Ge Ge Ta Ge Ge Ta Ge Ge Ta Ge Ge Ta Ge Ge Ta Ge Ge Ta Ge Ge Ta Ge Ge Ta Ge Ge Ta Ge Ge Ta Ge Ge Ta Ge Ge Ta Ge Ge Ta Ge Ge Ta Ge Ge Ta Ge Ge Ta Ge Ge Al Ru Al Ru Al Ru Al Ru Al Ru Al Ru Al Ru Al Ru Al Ru Al Ru Al Ru Al Ru Al Ru Al Ru Al Ru Al Ru Al Ru Al Ru Al Ru Al Ru Al Ru Al Ru Al Ru Al Ru Al Ru Al Ru Al Ru Al Ru", "substrate_atoms": 54, "positions_from_the_learned_potential_A": [[-3.7, 2.14, 7.38], [-6.15, 3.58, 7.12], [-1.26, 0.72, 7.13], [-6.18, 2.14, 9.46], [-3.69, 3.62, 9.46], [-3.73, 0.67, 9.46], [-4.95, 4.29, 11.69], [-2.47, 2.88, 11.69], [-4.95, 1.4, 11.69], [-3.71, 2.13, 13.93], [-6.17, 3.58, 13.9], [-1.24, 0.66, 13.92], [-6.22, 2.17, 16.09], [-3.52, 3.52, 16.19], [-3.64, 0.72, 16.19], [-4.95, 4.35, 18.13], [-3.37, 2.66, 19.6], [-5.0, 1.48, 18.21], [-6.18, -2.14, 7.38], [-1.2, 3.58, 7.12], [-3.74, 5.0, 7.13], [-1.24, 2.14, 9.46], [-6.16, -0.67, 9.46], [-6.2, 4.95, 9.46], [0.0, 4.29, 11.69], [-4.95, -1.4, 11.69], [0.0, 1.4, 11.69], [-6.19, -2.12, 13.9], [-1.24, 3.63, 13.93], [-3.67, 4.98, 13.98], [-1.2, 2.13, 16.03], [-6.17, -0.68, 16.27], [-6.25, -3.54, 16.05], [-7.39, 0.21, 19.42], [-4.9, -1.59, 18.69], [-0.06, 1.53, 18.39], [-1.23, 6.43, 7.38], [-3.67, -0.7, 7.12], [-6.21, 0.72, 7.13], [-3.71, 6.43, 9.46], [-1.22, -0.67, 9.46], [-1.25, 4.95, 9.46], [-2.47, 0.0, 11.69], [0.0, 7.17, 11.69], [-2.47, 5.69, 11.69], [-1.24, 6.41, 13.97], [-3.75, -0.71, 13.94], [-6.16, 0.67, 13.95], [-3.74, -2.11, 16.22], [-1.21, 7.78, 16.25], [-1.13, 4.9, 16.46], [-2.44, 0.07, 18.44], [-7.3, 3.24, 18.55], [-2.57, 5.73, 18.6], [-6.06, 2.4, 31.28], [-1.11, 2.4, 30.59], [-7.3, -4.03, 29.7], [-6.06, 2.4, 28.83], [-1.11, 2.4, 28.01], [-7.3, -4.03, 27.15], [-6.06, 2.4, 26.31], [-1.11, 2.39, 25.46], [-7.3, -4.03, 24.56], [-6.07, 2.38, 23.77], [-1.11, 2.39, 22.92], [-7.23, -4.03, 21.97], [-6.08, 2.4, 21.22], [-1.14, 6.62, 20.35], [-6.06, -1.88, 31.28], [-1.11, 6.69, 30.59], [-7.3, 0.26, 29.7], [-6.06, -1.89, 28.83], [-1.11, 6.68, 28.01], [-7.3, 0.25, 27.15], [-6.06, -1.89, 26.31], [-1.11, 6.69, 25.46], [-7.3, 0.25, 24.62], [-6.06, -1.87, 23.78], [-1.12, 6.7, 22.93], [-7.29, 0.26, 22.01], [-6.11, -1.84, 21.28], [-1.12, 2.41, 20.35], [-2.35, 4.54, 31.28], [-4.82, 0.26, 30.59], [-3.59, -1.88, 29.7], [-2.35, 4.54, 28.83], [-4.82, 0.26, 28.01], [-3.59, -1.89, 27.15], [-2.35, 4.54, 26.31], [-4.82, 0.25, 25.46], [-3.58, -1.88, 24.56], [-2.34, 4.54, 23.79], [-4.81, 0.25, 22.91], [-3.61, -1.91, 21.96], [-2.3, 4.54, 21.32], [-4.76, 4.64, 20.54], [-2.35, 0.26, 31.28], [-4.82, 4.54, 30.59], [-3.59, 2.4, 29.7], [-2.35, 0.25, 28.83], [-4.82, 4.54, 28.01], [-3.59, 2.4, 27.15], [-2.35, 0.26, 26.31], [-4.83, 4.54, 25.5], [-3.59, 2.39, 24.61], [-2.35, 0.26, 23.75], [-4.83, 4.53, 23.05], [-3.62, 2.42, 22.02], [-2.34, 0.23, 21.28], [-4.86, 0.24, 20.26]], "relaxed_positions_A": [[-3.7, 2.14, 7.38], [-6.15, 3.58, 7.12], [-1.26, 0.72, 7.13], [-6.18, 2.14, 9.46], [-3.69, 3.62, 9.46], [-3.73, 0.67, 9.46], [-4.95, 4.29, 11.69], [-2.47, 2.88, 11.69], [-4.95, 1.4, 11.69], [-3.73, 2.14, 13.93], [-6.22, 3.6, 13.9], [-1.21, 0.68, 13.95], [-6.2, 2.18, 16.09], [-3.57, 3.55, 16.2], [-3.65, 0.73, 16.22], [-4.94, 4.35, 18.21], [-3.38, 2.58, 19.6], [-5.05, 1.46, 18.24], [-6.18, -2.14, 7.38], [-1.2, 3.58, 7.12], [-3.74, 5.0, 7.13], [-1.24, 2.14, 9.46], [-6.16, -0.67, 9.46], [-6.2, 4.95, 9.46], [0.0, 4.29, 11.69], [-4.95, -1.4, 11.69], [0.0, 1.4, 11.69], [-6.2, -2.11, 13.92], [-1.28, 3.61, 13.95], [-3.66, 4.97, 14.0], [-1.22, 2.14, 16.12], [-6.23, -0.71, 16.34], [-6.2, -3.56, 16.08], [-7.38, 0.19, 19.4], [-4.77, -1.59, 18.74], [0.06, 1.4, 18.43], [-1.23, 6.43, 7.38], [-3.67, -0.7, 7.12], [-6.21, 0.72, 7.13], [-3.71, 6.43, 9.46], [-1.22, -0.67, 9.46], [-1.25, 4.95, 9.46], [-2.47, 0.0, 11.69], [0.0, 7.17, 11.69], [-2.47, 5.69, 11.69], [-1.25, 6.42, 13.96], [-3.77, -0.69, 13.96], [-6.15, 0.66, 13.96], [-3.68, -2.08, 16.23], [-1.19, 7.81, 16.23], [-1.15, 4.93, 16.42], [-2.4, 0.04, 18.41], [-7.3, 3.13, 18.53], [-2.51, 5.62, 18.6], [-6.04, 2.4, 31.3], [-1.09, 2.4, 30.61], [-7.27, -4.03, 29.72], [-6.04, 2.39, 28.85], [-1.09, 2.39, 28.03], [-7.27, -4.03, 27.17], [-6.04, 2.39, 26.33], [-1.09, 2.38, 25.46], [-7.28, -4.05, 24.57], [-6.05, 2.36, 23.78], [-1.09, 2.36, 22.91], [-7.19, -4.05, 21.95], [-6.09, 2.35, 21.22], [-1.14, 6.6, 20.36], [-6.04, -1.89, 31.3], [-1.09, 6.68, 30.61], [-7.27, 0.25, 29.72], [-6.04, -1.89, 28.85], [-1.09, 6.68, 28.03], [-7.27, 0.25, 27.17], [-6.04, -1.89, 26.33], [-1.11, 6.68, 25.47], [-7.28, 0.24, 24.64], [-6.05, -1.89, 23.78], [-1.09, 6.69, 22.94], [-7.27, 0.25, 22.01], [-6.11, -1.83, 21.26], [-1.09, 2.38, 20.29], [-2.33, 4.54, 31.3], [-4.8, 0.25, 30.61], [-3.56, -1.89, 29.72], [-2.33, 4.53, 28.85], [-4.8, 0.25, 28.03], [-3.56, -1.89, 27.17], [-2.33, 4.54, 26.33], [-4.8, 0.23, 25.46], [-3.57, -1.9, 24.56], [-2.32, 4.52, 23.79], [-4.79, 0.24, 22.91], [-3.61, -1.94, 21.89], [-2.26, 4.5, 21.32], [-4.77, 4.6, 20.61], [-2.33, 0.25, 31.3], [-4.8, 4.54, 30.61], [-3.56, 2.4, 29.72], [-2.33, 0.25, 28.85], [-4.8, 4.54, 28.03], [-3.56, 2.39, 27.17], [-2.33, 0.25, 26.33], [-4.81, 4.53, 25.52], [-3.57, 2.38, 24.62], [-2.34, 0.24, 23.74], [-4.81, 4.51, 23.1], [-3.62, 2.41, 22.01], [-2.32, 0.21, 21.26], [-4.83, 0.24, 20.29]], "largest_force_eV_per_A": 0.059}, "notes_on_the_results": {"known_limit": "The crystals have begun to react or mix, which the values include, where atoms have lost at least half of their shortest bonds to their own crystal and are bonded to the other: 1 Ge of TaGe₂ (from Ge to Ru). Where a line on other endings gives only their values, their warnings weren't printed. Such an ending may have a field, charge in its bands, next to no gap or rearranged atoms, as about half of those in a test of junctions did.", "warnings": ["The interface has rearranged, moving an atom of Ge in TaGe₂ by 1.5 Å. The work includes that, and another search could end elsewhere."]}, "run_times": ["structure search with the learned potential PET-MAD and D3 (110 atoms): 148 s on 16 vCPUs (AMD EPYC).", "r²SCAN+rVV10 relaxation of a slab in our DFT code, 5 runs (54 to 110 atoms): 25 to 187 s each on 16 vCPUs (AMD EPYC).", "r²SCAN+rVV10 single point of a slab in our DFT code, 5 runs (54 to 110 atoms): 34 to 156 s each on 16 vCPUs (AMD EPYC)."]}